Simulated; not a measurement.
{"formula": "SnS", "space_group": "Pnma", "property": "point defect", "of": {"defect": "Cl on S's site"}, "method": {"name": "HSE06 supercell at one k-point, with the atoms held where r²SCAN+rVV10 left them after a search in PBEsol, and corrected for its size", "program": "VASP 6.6.1, with our DFT code for the band gap and the permittivities, and pydefect 0.10.1 for the correction", "known_error": "Twenty donors' levels were 0.13 eV from measured ones on average, but the eight deeper than 0.1 eV were 0.3 off and the worst 1.2."}, "notes": ["Charges from +1 to −1 were calculated, in a supercell of 48 atoms whose images lie 9.7 Å apart. There, at one mean-value k-point, away from Γ, VASP relaxed eight defect structures with PBEsol, and then, with r²SCAN+rVV10, the best at each charge that the defect held. A relaxation stops, often at its first step in the second functional, once it is predicted to gain under 4 meV more in the first or 8 meV in the second, and that gain is counted. One that runs out of steps may have up to 50 meV left. The size correction (after Kumagai and Oba) uses a static permittivity of 23 to 33 by axis.", "A DX centre isn't ruled out, since the search has missed that deep state of charge −1 in other such donors. Only the nearest neighbours are listed, so longer bonds may be left out.", "A shallow level's depth isn't the hybrid's own, since the model takes its mass and permittivity from the study in r²SCAN."], "caution": "Some of these results are doubtful; see the notes after them.", "structure": {"cell": {"a": 11.176, "b": 3.956, "c": 4.444}, "sites": [["Sn", "4c", 0.1186, 0.25, 0.1289], ["S", "4c", 0.3501, 0.25, 0.0154]], "relaxed_in": "r²SCAN+rVV10", "starting_structure": "a measured one from the Crystallography Open Database"}, "values": {"host_band_gap_eV": 1.18, "stable_charges": [1, 0], "further_charges_may_be_stable": true, "transition_levels": [{"charges": "+1/0", "above_valence_band_eV": 1.18, "below_conduction_band_eV": 0.0, "kind": "shallow donor"}]}, "ground_state": {"method": "r²SCAN+rVV10", "program": "our DFT code", "energy_above_hull_meV_per_atom": 0, "magnetic_order": "none"}, "notes_on_the_results": {"notes": ["VASP then ran HSE06 on two of the defect's structures and on the perfect cell, with the atoms held. Those are the states that were stable in r²SCAN or might become so, and the hybrid hasn't tested any other charge. The valence-band top is the perfect cell's highest level, moved by r²SCAN's step from its k-point to the true top, and the gap of 1.2 eV is HSE06's by our DFT code. These values leave out spin–orbit coupling, which narrows the ground state's gap by 0.02 eV.", "As the Fermi level rises through the gap, the defect's charge goes from +1 to 0. (+1/0) is shallow: no deeper state of its electron was found, and a hydrogen-like model with a calculated band mass of 0.25 free-electron masses binds it by under 0.01 eV. No negative state was found to be stable in the gap.", "Counting from the valence-band top, the study from r²SCAN+rVV10's energies, in the same gap, has (+1/0) shallow, under 0.01 eV from the conduction-band bottom by a hydrogen-like model.", "At a charge of +1, it has 5 Sn at 2.82 to 3.43 Å, where S had 5 Sn at 2.64 to 3.39 Å.", "In HSE06 some of the charge is in a band at a charge of 0, so that state is left out.", "These further numbers aren't settled. A state at a charge of 0 isn't counted, since some of the charge is in a band. If it is counted, then by HSE06's own states, at +1 and 0, (+1/0) lies 0.37 eV inside the conduction band. The energy of so spread an electron depends on the cell. At its one k-point, the perfect crystal's lowest empty level lies 0.61 eV above the conduction-band bottom, and the electron gains up to 0.11 eV by exchange with itself.", "The remaining notes are on the crystal's structure and ground state.", "At its size, the gap in r²SCAN+rVV10 is typically 20 to 40% too narrow, by our tests, and can be under half the real one."]}, "run_times": {"this_property": ["Our DFT code, r²SCAN single point, 2 runs (8 atoms): 4 s (50 k-points) and 9 s (210 k-points) on 4 vCPUs (Intel Xeon 6975P-C).", "Our DFT code, r²SCAN single point with band energies, 5 runs (8 atoms): from 5 s (50 k-points, bands at 6 k-points) to 11 s (50 k-points, bands at 35 k-points) on 4 vCPUs, summing to 38 s.", "Our DFT code, HSE06 single point with band energies (8 atoms, 72 k-points, bands at 8 k-points): 2.0 min on 16 vCPUs (AMD EPYC).", "Our DFT code, r²SCAN DFPT Γ-point phonons, permittivity and Born charges with their ground state (8 atoms, 120 k-points, 360-point k-mesh for the density and further k-points of its own for the field's response): 6.5 min on 4 vCPUs (Intel Xeon Platinum 8488C).", "pydefect, finite-size charge corrections, 8 runs: 2 to 3 s each on 4 vCPUs (AMD EPYC), summing to 22 s.", "Its runs, timed or not, include those on the perfect crystal, and the semilocal search for the defect's structures."]}}